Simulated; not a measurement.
{"formula": "Rb3GaBi2", "space_group": "Ibam", "property": "band gap", "method": {"name": "HSE06, without phonons or spin–orbit coupling, but for the values that name the coupling", "program": "dft", "known_error": "In our tests on 27 semiconductors to which it gave under 1 eV, HSE06 missed the measured gap by 0.2 eV on average."}, "notes": ["HSE06's band edges were sought on its k-mesh, at points where the ground state's bands lie at or near their edges, and where its own levels pointed to a narrower gap. So a place that symmetry doesn't fix is usually taken from those bands, and is only rough.", "The change that spin–orbit coupling makes to the gap is from HSE06 made self-consistent with it.", "In our tests on 16 gaps under 4 eV, HSE06 with the coupling was 0.2 eV narrower than measured on average, and it can be 1 eV narrower in an ionic crystal.", "Coordinates of k are in the reciprocal axes of the conventional cell."], "caution": "Some of these results are doubtful; see the notes after them.", "values": {"band_gap_eV": 0.45, "gap_type": "indirect", "valence_top_at": "near k = (0, 0, 0.27)", "conduction_bottom_at": "Γ", "least_direct_gap_eV": 0.48, "least_direct_gap_at": "Γ", "band_gap_with_spin_orbit_eV": 0.0}, "structure": {"cell": {"a": 9.004, "b": 15.251, "c": 7.511}, "sites": [["Rb", "4a", 0, 0, 0.25], ["Rb", "8j", 0.1938, 0.3278, 0], ["Ga", "4b", 0.5, 0, 0.25], ["Bi", "8j", 0.1803, 0.5906, 0]], "relaxed_in": "r²SCAN+rVV10", "starting_structure": "a calculated one, made by putting other elements into a structure from the Materials Project or the Crystallography Open Database and relaxing it with the learned potential PET-OMat"}, "ground_state": {"method": "r²SCAN+rVV10", "program": "dft", "energy_above_hull_meV_per_atom": 30, "band_gap_eV": 0.28, "band_gap_with_spin_orbit_eV": 0.0, "magnetic_order": "none"}, "notes_on_the_results": {"notes": ["At their nearest, the two edges' k-points lie 0.23 Å⁻¹ apart.", "With the coupling, any gap is under 0.05 eV.", "The remaining notes are on the crystal's structure and ground state.", "Spin–orbit coupling takes the ground state's density of states at the Fermi level from 0.00 to 0.08 per eV per atom."]}, "run_times": {"this_property": ["HSE06 single point with band energies, 2 runs (12 atoms, 32 k-points): 28 s (bands at 6 k-points) and 36 s (bands at 4 k-points) on 32 vCPUs (Intel Xeon).", "HSE06 single point with band energies, 4 runs (12 atoms): from 25 s (16 k-points, bands at 6 k-points) to 2.4 min (3×3×3 k-mesh, bands at 7 k-points) on 16 vCPUs (Intel Xeon), summing to 3.6 min.", "HSE06+SOC single point with band energies (12 atoms, 3×3×3 k-mesh, bands at 1 k-point): 4.6 min on 16 vCPUs (Intel Xeon).", "Together these used 2.8 vCPU-hours."]}}